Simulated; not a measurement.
{"formula": "SrIrGe2", "space_group": "Cmcm", "property": "orbital make-up of the electronic states", "method": {"name": "r²SCAN, with Löwdin's projections of the states", "program": "our DFT code", "known_error": "In our tests on 61 crystals, our DFT code and VASP agreed within 0.05 eV on a centre and 1 point on a share nine times in ten, but another choice of orbitals often changes a share by 10 to 60% of itself, and typically moves a centre by 0.1 eV, or by 0.3 for an early metal's d and 0.7 for a metal's p."}, "notes": ["Our DFT code projects the states on free atoms' orbitals, made orthogonal by Löwdin's method, and our own script averages over energy, so counts and shares are approximate.", "A shell's centre is the mean energy of the middle 80% of its filled states, over all its element's atoms, and its marks are the means around their 10% and 90% points. Its count includes its share of the bonds, so a formally empty shell has one too.", "Energies are from the Fermi level, and states are counted down to −12 eV, or −17 for Ge 4s and Ge 4p. A shell may have gaps between its marks, so its centre is a mean and needn't be a level. Weight in a distant band can pull a mark far out, and the centre too.", "Densities of states are of both spins, and are converged to about 5%, except beside narrow peaks and in dips. Those at the Fermi level are averaged over about 0.1 eV, so beside a steep edge they take in its tail.", "The rest of the states lies in shells that aren't named, such as most elements' outer s, or in no orbital, as between the atoms. Most metals' empty p shells aren't projected on, so their neighbours' counts and shares take in part of that weight.", "The empty d shell of Sr is projected on for the shares, and not for the counts.", "The d shell of Sr is wide enough to take in part of the neighbours' states, so its weight at the Fermi level can be too high.", "These states are calculated without spin–orbit coupling, which would split Ir 5d."], "structure": {"cell": {"a": 4.543, "b": 17.437, "c": 4.3}, "sites": [["Sr", "4c", 0, 0.1063, 0.25], ["Ir", "4c", 0, 0.3187, 0.25], ["Ge", "4c", 0, 0.4577, 0.25], ["Ge", "4c", 0, 0.7521, 0.25]], "relaxed_in": "r²SCAN", "starting_structure": "a calculated one from the Alexandria database"}, "values": {"filled_shells": {"Ir 5d": {"electrons_per_atom": 8.2, "centre_eV": -2.85, "lower_mark_eV": -5.1, "upper_mark_eV": -1.1}, "Ge 4s": {"electrons_per_atom": 1.5, "centre_eV": -8.86, "lower_mark_eV": -10.7, "upper_mark_eV": -3.7}, "Ge 4p": {"electrons_per_atom": 3.0, "centre_eV": -3.17, "lower_mark_eV": -6.7, "upper_mark_eV": -0.6}}, "states_at_the_fermi_level_per_eV_per_atom": 0.43, "mean_states_per_eV_per_atom_in_ranges_from_the_fermi_level": {"−1.5 to 0 eV": 0.54, "−0.3 to 0 eV": 0.47, "0 to 0.3 eV": 0.42, "0 to 1.5 eV": 0.38}, "shares_at_the_fermi_level_percent": {"Ge 4p": 42, "Ir 5d": 27, "Sr 4d": 21, "Ge 4s": 4, "the rest": 6}, "states_at_the_fermi_level_per_eV_per_atom_of_its_element": {"Sr 4d": 0.36, "Ir 5d": 0.47, "Ge 4s": 0.037, "Ge 4p": 0.37}}, "ground_state": {"method": "r²SCAN", "program": "our DFT code", "energy_above_hull_meV_per_atom": 10, "magnetic_order": "none"}, "notes_on_the_results": {"notes": ["Within 1.5 eV of the Fermi level the density of states, per eV and atom and averaged over about 0.1 eV, is highest (0.69) at −1.30 eV. Within 1.5 eV of the Fermi level it is lowest (0.25) at +1.40 eV."]}, "run_times": {"this_property": ["Our DFT code, r²SCAN single point with density of states, 2 runs (8 atoms, 8×8×8 k-mesh, 15×15×15 k-mesh for the density of states): 29 to 35 s each on 16 vCPUs (AMD EPYC).", "Of these, the runs added for the analysis of the shells (methods run: r²SCAN) used 7.7 vCPU-minutes.", "Of these, the runs added for the analysis of the Fermi level (methods run: r²SCAN) used 9.3 vCPU-minutes.", "A calculation may also rest on runs that weren't added for it."]}}